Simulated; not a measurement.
{"formula": "CrRh6Zn5", "space_group": "Cmmm", "property": "electric field gradients and quadrupole couplings", "method": {"name": "r²SCAN", "program": "dft", "known_error": "In our tests on 74 crystals, none a known magnet or with a U, 83 quadrupole couplings lay typically 10% from the measured ones, but small ones can be far off, and in four salts with nearly degenerate d orbitals Fe's Mössbauer splittings were mostly 1.6 to 3 times too large."}, "notes": ["The gradients are for atoms at rest. Vzz is the tensor's principal value of largest size. A coupling is the size of eQVzz/h, for the isotope's tabulated quadrupole moment Q (Stone, IAEA, INDC(NDS)-0833, 2021). A site's number counts its element's sites in the structure's order.", "The gradients are those of the magnetic state, whose order, uneven filling of the orbitals or slight distortion can give a site a gradient or an asymmetry that the structure's symmetry forbids. Where it makes a site's atoms differ, the largest is given. An NQR line leaves out the hyperfine field of that order, which would split it.", "The remaining notes are on the crystal's structure and ground state.", "r²SCAN puts the magnetic metals Cr, Fe and Co too low in energy beside many of their compounds, so one that has been made can seem unstable, most of all where that element is among its competing phases.", "r²SCAN can give a metal moments that are too large, or that the real one lacks, and can choose the wrong order."], "caution": "Some of these results are doubtful; see the notes after them.", "values": {"sites": {"Cr": {"Vzz_1e21_V_per_m2": 0.23, "asymmetry": 0.16, "isotope": "53Cr", "quadrupole_coupling_size_MHz": 0.835, "highest_NQR_line_MHz": 0.419}, "Rh1": {"Vzz_1e21_V_per_m2": -3.29, "asymmetry": 0.48}, "Rh2": {"Vzz_1e21_V_per_m2": 3.09, "asymmetry": 0.01}, "Zn1": {"Vzz_1e21_V_per_m2": 1.07, "asymmetry": 0.64, "Vzz_axis": "along a", "isotope": "67Zn", "quadrupole_coupling_size_MHz": 3.16, "highest_NQR_line_MHz": 0.887}, "Zn2": {"Vzz_1e21_V_per_m2": -0.25, "asymmetry": 0.66, "Vzz_axis": "along a", "isotope": "67Zn", "quadrupole_coupling_size_MHz": 0.723, "highest_NQR_line_MHz": 0.202}, "Zn3": {"Vzz_1e21_V_per_m2": -0.61, "asymmetry": 0.56, "Vzz_axis": "along a", "isotope": "67Zn", "quadrupole_coupling_size_MHz": 1.81, "highest_NQR_line_MHz": 0.515}}}, "structure": {"cell": {"a": 4.224, "b": 12.649, "c": 5.982}, "sites": [["Cr", "2a", 0, 0, 0], ["Rh", "4l", 0, 0.5, 0.249], ["Rh", "8n", 0, 0.1658, 0.2493], ["Zn", "2d", 0, 0, 0.5], ["Zn", "4i", 0, 0.3337, 0], ["Zn", "4j", 0, 0.3336, 0.5]], "relaxed_in": "r²SCAN", "starting_structure": "a calculated one from the Alexandria database"}, "ground_state": {"method": "r²SCAN", "program": "dft", "energy_above_hull_meV_per_atom": 2, "magnetic_order": "ferromagnetic"}, "notes_on_the_results": {"notes": ["At Zn2, a coarser mesh of k-points changes the gradient by 9%.", "At Cr, Rh1 and Rh2, a coarser mesh of k-points may change the gradient by up to a quarter, or by 0.04 × 10²¹ V/m² where it is small."]}, "run_times": {"this_property": ["r²SCAN single point with electric field gradients, 2 runs (12 atoms, spin-polarised): 31 s (540 k-points) and 66 s (1,152 k-points) on 16 vCPUs (AMD EPYC)."]}}